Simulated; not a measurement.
{"formula": "Cs3La3US8", "space_group": "R-3m", "property": "orbital make-up of the electronic states", "method": {"name": "r²SCAN+rVV10, with Löwdin's projections of the states", "program": "our DFT code", "known_error": "In our tests on 61 crystals, our DFT code and VASP agreed within 0.05 eV on a centre and 1 point on a share nine times in ten, but another choice of orbitals often changes a share by 10 to 60% of itself, and typically moves a centre by 0.1 eV, or by 0.3 for an early metal's d and 0.7 for a metal's p."}, "notes": ["Our DFT code projects the states on free atoms' orbitals, made orthogonal by Löwdin's method, and our own script averages over energy, so counts and shares are approximate.", "A shell's centre is the mean energy of the middle 80% of its filled states, over all its element's atoms, and its marks are the means around their 10% and 90% points. Its count includes its share of the bonds, so a formally empty shell has one too.", "Energies are from the valence-band top, and states are counted down to −12 eV, or −17 for Cs 5p, La 5d, U 6d and S 3p. A shell may have gaps between its marks, so its centre is a mean and needn't be a level. Weight in a distant band can pull a mark far out, and the centre too.", "In reality the 5f states of U are much changed by spin–orbit coupling and by correlation, which are left out, so their figures are only a rough guide.", "The shares of the highest filled and the lowest empty state are means over any states that are degenerate with them. Those within 0.3 eV can differ, since a flatter band nearby can outweigh that state.", "The rest of the states lies in shells that aren't named, such as most elements' outer s, or in no orbital, as between the atoms. Most metals' empty p shells aren't projected on, so their neighbours' counts and shares take in part of that weight.", "The empty d shell of Cs isn't projected on, so the other atoms' shares take in part of that weight.", "The d shells of La and U are wide enough to take in part of the neighbours' states, so their weight in the filled states can be too high.", "The f shell of La is empty in the free atom, so its count is mixed in from other states, and its weight in the filled states depends much on the projection.", "These states are calculated without spin–orbit coupling, which would split Cs 5p.", "The remaining notes are on the crystal's structure and ground state.", "A partly filled 5f shell has several states in r²SCAN, and a calculation can end in one that is up to 0.1 eV per atom above the lowest, with another gap and another ranking of the magnetic orders.", "The ground state's moments on uranium are the spins alone, without the orbital moments that spin–orbit coupling brings. The real moments on uranium, and their order, may be quite different, or they may vanish.", "r²SCAN puts the filled 5f levels of uranium too high and the empty ones too low, so the real gap may be much wider than r²SCAN's.", "r²SCAN+rVV10 can choose the wrong magnetic order, or give one to a crystal that really has none."], "caution": "The crystal's structure or ground state is in some doubt; see the notes after the results.", "values": {"filled_shells": {"Cs 5p": {"electrons_per_atom": 6.0, "centre_eV": -9.06, "lower_mark_eV": -9.4, "upper_mark_eV": -8.9}, "La 5d": {"electrons_per_atom": 1.7, "centre_eV": null, "lower_mark_eV": null, "upper_mark_eV": -2.3}, "La 4f": {"electrons_per_atom": 0.2, "centre_eV": -2.15, "lower_mark_eV": -3.3, "upper_mark_eV": -1.8}, "U 6d": {"electrons_per_atom": 2.3, "centre_eV": null, "lower_mark_eV": null, "upper_mark_eV": -2.6}, "U 5f": {"electrons_per_atom": 2.8, "centre_eV": -0.94, "lower_mark_eV": -2.5, "upper_mark_eV": -0.1}, "S 3p": {"electrons_per_atom": 4.8, "centre_eV": -2.63, "lower_mark_eV": -3.6, "upper_mark_eV": -1.9}}, "shares_within_0.3_eV_of_the_valence_band_top_percent": {"U 5f": 81, "S 3p": 12, "La 5d": 4, "La 4f": 1, "the rest": 2}, "shares_within_0.3_eV_of_the_conduction_band_bottom_percent": {"U 5f": 79, "S 3p": 8, "La 5d": 8, "La 4f": 2, "the rest": 3}, "shares_of_the_highest_filled_state_percent": {"U 5f": 77, "S 3p": 20, "La 4f": 2, "the rest": 1}, "shares_of_the_lowest_empty_state_percent": {"U 5f": 78, "La 5d": 13, "S 3p": 5, "La 4f": 1, "the rest": 3}, "other_spins_edge_below_the_valence_band_top_eV": 1.63, "other_spins_edge_above_the_conduction_band_bottom_eV": 0.65, "top_and_bottom_have_opposite_spins": false}, "structure": {"cell": {"a": 8.489, "c": 24.341}, "sites": [["Cs", "9d", 0.5, 0, 0.5], ["La", "9e", 0.5, 0, 0], ["U", "3a", 0, 0, 0], ["S", "6c", 0, 0, 0.2707], ["S", "18h", 0.1578, 0.8422, 0.0598]], "relaxed_in": "r²SCAN+rVV10", "starting_structure": "a calculated one from the Alexandria database"}, "ground_state": {"method": "r²SCAN+rVV10", "program": "our DFT code", "energy_above_hull_meV_per_atom": 24, "magnetic_order": "ferromagnetic", "kind_of_order_is_decided_in_this_method": false}, "notes_on_the_results": {"notes": ["Part of La 5d lies far down, among the s bands, which pull its lower mark down to −12.3 eV, and can pull its centre too, which comes out at −3.95 eV, so neither is given as a value.", "Part of U 6d lies far down, among the s bands, which pull its lower mark down to −12.5 eV, and can pull its centre too, which comes out at −4.72 eV, so neither is given as a value.", "The highest energy at which Cs 5p holds most of the states is −8.83 eV, and the next band begins 4.75 eV above that.", "The remaining notes are on the crystal's structure and ground state.", "The magnetic order is undecided, since an order that lay near or below parallel spins in rougher runs has no final run on this structure.", "A distortion to a lower symmetry shifts atoms by up to 0.01 Å, which is averaged out in the structure that is given."]}, "run_times": {"this_property": ["Our DFT code, r²SCAN+rVV10 single point with density of states (30 atoms, 36 k-points, 210-point k-mesh for the density of states, spin-polarised): 17 min on 32 vCPUs (Intel Xeon)."]}}